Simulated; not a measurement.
{"formula": "InTiSbO6", "space_group": "P-31c", "property": "Bader charges", "method": {"name": "r²SCAN, with Bader's analysis of the density", "program": "our DFT code", "known_error": "In our tests on over 100 crystals, our DFT code's and VASP's mean charges of an element differed by 0.01 e in the median, and by about 0.3 e at most, in perchlorates, where our DFT code's match a calculation with all the electrons."}, "notes": ["A Bader charge is not an oxidation state: in a salt it's usually smaller, and in an alloy it also counts how the atoms share the space.", "Our own script averages the atoms' charges, and gives any maximum of the density on a bond between two like atoms of a non-metal or metalloid to those atoms.", "The values leave out spin–orbit coupling.", "The remaining notes are on the crystal's structure and ground state.", "In a wide-gap oxide of Ti, V, Nb, Ta, Mo or W, the gap in r²SCAN is typically 0 to 15% below the measured edge of absorption, by our tests."], "values": {"mean_charges_e": {"In": 2.07, "Ti": 2.36, "Sb": 3.08, "O": -1.25}, "mean_basin_volumes_Å3": {"In": 11.9, "Ti": 6.8, "Sb": 8.8, "O": 12.9}}, "structure": {"cell": {"a": 5.147, "c": 9.165}, "sites": [["In", "2b", 0, 0, 0], ["Ti", "2c", "1/3", "2/3", 0.25], ["Sb", "2d", "2/3", "1/3", 0.25], ["O", "12i", 0.0027, 0.3555, 0.1345]], "relaxed_in": "r²SCAN", "starting_structure": "a calculated one from the Alexandria database"}, "ground_state": {"method": "r²SCAN", "program": "our DFT code", "energy_above_hull_meV_per_atom": 48, "magnetic_order": "none"}, "run_times": {"this_property": ["Our DFT code, r²SCAN single point with Bader charges (18 atoms, 196 k-points): 23 s on 4 vCPUs (AMD EPYC)."]}}